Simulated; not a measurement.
{"formula": "Y2TiTaSi2", "space_group": "P-4m2", "property": "electric field gradients and quadrupole couplings", "method": {"name": "r²SCAN", "program": "dft", "known_error": "In our tests on 74 crystals, none a known magnet or with a U, 83 quadrupole couplings lay typically 10% from the measured ones, but small ones can be far off, and in four salts with nearly degenerate d orbitals Fe's Mössbauer splittings were mostly 1.6 to 3 times too large."}, "notes": ["The gradients are for atoms at rest. Vzz is the tensor's principal value of largest size. A coupling is the size of eQVzz/h, for the isotope's tabulated quadrupole moment Q (Stone, IAEA, INDC(NDS)-0833, 2021).", "Spin–orbit coupling is left out, which can move the gradients at and beside Ta. In our tests it moved some heavy elements' by next to nothing, and Bi's in Bi₂Se₃ by over half.", "The gradients are those of the magnetic state, whose order, uneven filling of the orbitals or slight distortion can give a site a gradient or an asymmetry that the structure's symmetry forbids. Where it makes a site's atoms differ, the largest is given. An NQR line leaves out the hyperfine field of that order, which would split it."], "caution": "Some of these results are doubtful; see the notes after them.", "values": {"sites": {"Y": {"Vzz_1e21_V_per_m2": -3.77, "asymmetry": 0.02}, "Ti": {"Vzz_1e21_V_per_m2": 1.98, "asymmetry": 0.0, "Vzz_axis": "along c", "isotope": "49Ti", "quadrupole_coupling_size_MHz": 11.8, "highest_NQR_line_MHz": 2.53}, "Ta": {"Vzz_1e21_V_per_m2": -6.61, "asymmetry": 0.0, "isotope": "181Ta", "quadrupole_coupling_size_MHz": 507, "highest_NQR_line_MHz": 109}, "Si": {"Vzz_1e21_V_per_m2": 0.32, "asymmetry": 0.14}}}, "structure": {"cell": {"a": 4.003, "c": 7.717}, "sites": [["Y", "2g", 0, 0.5, 0.3473], ["Ti", "1a", 0, 0, 0], ["Ta", "1b", 0.5, 0.5, 0], ["Si", "2g", 0, 0.5, 0.765]], "relaxed_in": "r²SCAN", "starting_structure": "a calculated one from the Open Quantum Materials Database"}, "ground_state": {"method": "r²SCAN", "program": "dft", "energy_above_hull_meV_per_atom": 19, "magnetic_order": "antiferromagnetic"}, "notes_on_the_results": {"notes": ["At Y, Ta and Si, a coarser mesh of k-points may change the gradient by up to a quarter, or by 0.04 × 10²¹ V/m² where it is small.", "The remaining notes are on the crystal's structure and ground state.", "Only some starts reach its moments, and DFT often gives such a metal moments that the real one lacks, so this one's may not be real."]}, "run_times": {"this_property": ["r²SCAN single point with electric field gradients, 2 runs (12 atoms, spin-polarised): 27 s (392 k-points) and 34 s (726 k-points) on 16 vCPUs (AMD EPYC)."]}}